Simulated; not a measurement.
{"material": "amorphous SiO₂/largely crystalline HfO₂ with an oxide layer of 50% Ce and 50% Sc", "family": "dipole layers between amorphous silica and largely crystalline hafnia", "design": {"dopant": "Sc", "codopant": "Ce", "share": 50}, "added_cations_1e14_per_cm2": {"Ce": 3.63, "Sc": 3.63}, "method": "Learned potentials made this structure. NEP89 quenched the two films, and PET-MAD relaxed them, and then, with every mass set to 25 u, melted the middle of the stack at 5000 K, held it at 3200 K for 4.5 ps, cooled it to 1400 K in 9 ps and then to 100 K, and relaxed it. r²SCAN at 500 eV (PAW, Γ point, dipole correction) then relaxed it for up to 12 steps, towards 0.12 eV/Å. Atoms tagged 0 stayed where the potentials put them, and those tagged 2 moved as one body. The undoped stacks' and crystalline oxides' values were calculated beforehand in the DFT code, with the same PAW files. A threshold shift is the vacuum step of a blank, which is the same stack with a layer of HfO₂, less this stack's.", "check_against_measurements": "This method missed its check: for six elements, differences between mean shifts were 0.32 V off, where 0.25 was allowed and predicting no change gives 0.44. That supports a large change's direction, and not its size. The other quantities are unchecked. No measured shift was compared for Ce. Measured with Sc alone, in other stacks: −0.05 V for a whole film of its oxide, with fixed charge taken out (Adachi et al., ECS Transactions 11(4), 157, 2007).", "limits": "There is no silicon channel, gate metal or fixed charge, and the layer was put at the interface by hand. The potentials have no explicit long-range electrostatics. PET-MAD's energies favour large dipoles more than r²SCAN's do, so it probably exaggerates differences between layers. The slab's free faces can set its gap. The melt's height is fixed by an assumed volume for each oxide, which the added thickness mostly repeats.", "note": "This is one small glass. Its step scatters from glass to glass by 0.6 to 1.2 V, depending on the layer, so only the mean of many is a prediction. A state's shares are as the DFT code divides it among the atoms, and another division would give other shares.", "zero_of_the_shifts": "The blank only adds HfO₂ to HfO₂, which should shift nothing, yet its vacuum step lies 0.26 ± 0.05 V from that of the stack with no layer, for an unknown cause. So the zero of these shifts is unsure by about that much, and those from the blank were mostly more negative than the measured ones.", "threshold_shift_of_all_cells_V": {"mean": -0.417, "standard_error": 0.062, "cells": 126, "mean_from_the_stack_with_no_layer": -0.152}, "r2SCAN": {"vacuum_step_hafnia_less_silica_eV": -1.511, "slab_gap_eV": 1.373, "highest_filled_state_shares": {"O": 0.94, "Si": 0.03, "Hf": 0.0, "Sc": 0.02, "Ce": 0.0}, "lowest_empty_state_shares": {"O": 0.03, "Si": 0.0, "Hf": 0.0, "Sc": 0.0, "Ce": 0.97}, "threshold_shift_V": 0.093, "largest_force_left_eV_per_angstrom": 0.108, "dopants": {"Ce": {"effective_coordination_number": 4.7, "oxygen_bond_angstrom": 2.228, "share_of_its_oxygens_on_Si": 0.37, "share_of_its_oxygens_on_Hf": 0.58}, "Sc": {"effective_coordination_number": 5.03, "oxygen_bond_angstrom": 2.085, "share_of_its_oxygens_on_Si": 0.79, "share_of_its_oxygens_on_Hf": 0.26}}, "Si_O_Si_bridges": 39, "oxygens_on_one_Si": 19, "O_O_bonds": 0}, "structure_from_the_learned_potentials": {"cell_angstrom": [10.5, 10.5, 29.0], "elements": "O O O O O O Si O O O O O Si Si O O Si O O Si O O Si Si O O O Si O Si Si O O O O O Si O O O Si O O Si Si Si O Si Si Si Si Si O O Si Si O O O O O Si O O Si O O O O O O O Hf O Hf Hf O Hf Hf Hf O Hf O O O O O O O Hf Hf O Hf Hf O O O O Hf O O O Hf O O O O Hf O O O O O Hf O O O Hf Hf Hf O Hf O O O Hf Hf O O O O O O O O O O Hf Hf O O O Hf O O O O Sc O Ce O Ce O O O Sc Ce O O O O Sc Ce Sc O O", "tags": "1101110100001111010000111111010101100110101000101111100111111001100000012111212122221221212121112122112121121112211121111222212211221222212111221111111111111111111111", "positions_angstrom": [[6.712, 3.509, 11.4], [1.971, 3.499, 11.012], [5.738, 10.232, 6.189], [5.488, 7.515, 13.868], [9.164, 3.629, 15.566], [4.097, 0.318, 10.699], [6.43, 6.566, 7.417], [1.143, 5.913, 11.592], [1.25, 0.537, 7.302], [0.655, 1.933, 5.182], [3.642, 8.702, 6.627], [6.142, 5.999, 8.939], [2.469, 4.192, 15.044], [4.888, 6.45, 9.86], [10.06, 1.297, 8.938], [5.824, 9.57, 12.108], [0.728, 7.141, 7.818], [2.1, 1.496, 9.443], [9.621, 7.134, 5.271], [8.644, 1.46, 8.156], [10.139, 5.967, 7.575], [3.02, 0.403, 5.509], [3.503, 3.751, 10.721], [9.238, 1.078, 12.829], [8.323, 8.772, 17.02], [8.825, 1.209, 11.306], [9.156, 6.177, 10.578], [9.277, 5.216, 15.061], [0.461, 9.756, 5.076], [6.1, 8.048, 12.493], [0.999, 1.764, 8.338], [3.836, 5.279, 10.235], [2.16, 6.698, 7.166], [0.808, 7.365, 9.433], [4.239, 2.726, 9.687], [4.944, 6.432, 6.703], [1.363, 0.512, 5.685], [7.877, 2.565, 9.054], [9.434, 10.022, 13.135], [7.773, 0.113, 7.93], [3.68, 1.196, 9.415], [8.379, 9.39, 5.76], [6.741, 0.998, 18.406], [7.14, 9.61, 6.817], [4.124, 10.233, 6.566], [3.674, 7.267, 7.338], [1.618, 4.134, 16.413], [10.28, 2.947, 6.166], [0.078, 6.875, 10.817], [7.335, 0.662, 15.063], [9.204, 8.449, 13.016], [7.822, 2.377, 10.679], [0.473, 10.289, 15.756], [0.056, 8.493, 7.222], [9.87, 8.713, 5.77], [5.486, 0.53, 11.536], [7.736, 7.793, 12.5], [3.326, 6.91, 18.021], [6.561, 1.179, 10.578], [4.241, 3.882, 12.21], [9.269, 7.978, 14.576], [9.252, 5.818, 6.219], [8.962, 2.128, 6.704], [5.409, 7.066, 11.29], [5.663, 3.194, 12.653], [9.746, 4.379, 5.575], [3.961, 7.389, 8.933], [6.796, 8.162, 7.48], [7.65, 5.815, 6.624], [4.055, 0.388, 8.06], [0.745, 3.134, 7.482], [10.312, 8.059, 11.913], [5.124, 6.607, 22.394], [0.111, 4.43, 18.653], [4.328, 1.934, 16.164], [8.719, 5.295, 18.667], [5.123, 2.723, 23.867], [6.912, 7.869, 19.808], [3.374, 4.019, 23.497], [4.682, 0.194, 18.642], [1.624, 2.724, 23.869], [6.875, 9.27, 23.494], [10.374, 0.24, 22.108], [6.874, 2.769, 21.912], [1.673, 7.619, 16.453], [5.126, 7.975, 23.865], [5.124, 10.415, 23.919], [10.066, 1.667, 18.015], [3.372, 2.768, 21.912], [1.432, 5.741, 17.634], [3.374, 9.27, 23.494], [3.051, 9.811, 19.378], [6.872, 4.019, 23.497], [10.282, 2.722, 19.734], [5.452, 8.917, 19.032], [2.957, 2.62, 14.935], [3.374, 0.241, 22.105], [7.959, 1.46, 13.778], [8.622, 6.605, 22.395], [10.377, 8.02, 21.908], [4.292, 10.428, 16.619], [8.667, 1.44, 20.184], [10.374, 9.267, 23.496], [1.625, 2.034, 20.229], [3.375, 5.492, 22.108], [10.198, 6.898, 18.196], [5.036, 1.497, 20.279], [1.624, 6.605, 22.392], [8.55, 3.965, 20.12], [7.763, 5.743, 15.502], [7.051, 6.47, 18.396], [8.624, 7.974, 23.866], [8.624, 10.416, 23.924], [6.917, 2.677, 19.645], [9.409, 5.167, 13.421], [3.434, 5.519, 15.014], [10.375, 2.767, 21.915], [8.655, 0.102, 18.208], [10.246, 8.155, 19.763], [3.413, 2.997, 19.786], [5.433, 7.274, 16.5], [5.125, 1.356, 22.394], [3.375, 8.018, 21.91], [1.624, 5.165, 23.92], [5.124, 5.165, 23.921], [10.288, 8.376, 16.393], [1.624, 1.355, 22.396], [8.625, 2.725, 23.87], [8.397, 9.241, 19.786], [2.829, 4.616, 18.835], [8.62, 5.165, 23.923], [6.872, 5.491, 22.107], [1.578, 7.18, 20.184], [6.878, 8.02, 21.909], [1.624, 7.974, 23.864], [6.876, 0.243, 22.107], [1.625, 10.415, 23.922], [3.434, 7.96, 19.764], [10.373, 4.019, 23.499], [3.674, 1.981, 18.064], [5.097, 6.772, 20.295], [8.731, 6.716, 20.286], [8.626, 1.357, 22.398], [10.372, 5.492, 22.109], [8.5, 0.812, 16.205], [6.806, 9.69, 14.847], [10.475, 2.011, 13.336], [6.99, 3.754, 15.757], [10.491, 9.474, 18.304], [3.694, 8.051, 15.74], [9.081, 3.579, 11.21], [0.07, 1.767, 15.773], [7.385, 3.873, 17.903], [6.303, 3.989, 13.863], [6.222, 1.758, 15.544], [7.151, 7.828, 15.543], [5.07, 5.427, 18.055], [2.705, 7.914, 13.746], [5.296, 1.604, 12.771], [10.334, 6.022, 15.974], [5.297, 3.955, 19.686], [0.406, 3.84, 12.182], [2.99, 6.193, 12.845], [8.123, 5.162, 11.867], [1.623, 4.476, 13.699], [5.06, 3.831, 16.561]]}, "structure_after_r2SCAN": {"cell_angstrom": [10.5, 10.5, 29.0], "elements": "O O O O O O Si O O O O O Si Si O O Si O O Si O O Si Si O O O Si O Si Si O O O O O Si O O O Si O O Si Si Si O Si Si Si Si Si O O Si Si O O O O O Si O O Si O O O O O O O Hf O Hf Hf O Hf Hf Hf O Hf O O O O O O O Hf Hf O Hf Hf O O O O Hf O O O Hf O O O O Hf O O O O O Hf O O O Hf Hf Hf O Hf O O O Hf Hf O O O O O O O O O O Hf Hf O O O Hf O O O O Sc O Ce O Ce O O O Sc Ce O O O O Sc Ce Sc O O", "tags": "1101110100001111010000111111010101100110101000101111100111111001100000012111212122221221212121112122112121121112211121111222212211221222212111221111111111111111111111", "positions_angstrom": [[6.746, 3.376, 11.432], [2.062, 3.441, 11.087], [5.738, 10.232, 6.189], [5.532, 7.351, 13.878], [9.238, 3.417, 15.567], [4.074, 0.268, 10.7], [6.43, 6.566, 7.417], [1.071, 5.765, 11.581], [1.25, 0.537, 7.302], [0.655, 1.933, 5.182], [3.642, 8.702, 6.627], [6.142, 5.999, 8.939], [2.494, 3.979, 15.033], [4.882, 6.436, 9.855], [10.062, 1.304, 8.94], [5.743, 9.486, 12.178], [0.728, 7.141, 7.818], [2.115, 1.521, 9.43], [9.621, 7.134, 5.271], [8.644, 1.46, 8.156], [10.139, 5.967, 7.575], [3.02, 0.403, 5.509], [3.573, 3.714, 10.734], [9.258, 0.917, 12.828], [8.344, 8.52, 16.988], [8.842, 1.063, 11.308], [9.116, 6.072, 10.543], [9.353, 5.003, 15.053], [0.461, 9.756, 5.076], [6.086, 7.959, 12.51], [0.999, 1.764, 8.338], [3.846, 5.244, 10.219], [2.16, 6.698, 7.166], [0.796, 7.305, 9.443], [4.298, 2.68, 9.713], [4.944, 6.432, 6.703], [1.363, 0.512, 5.685], [7.846, 2.505, 9.087], [9.465, 9.874, 13.168], [7.773, 0.113, 7.93], [3.687, 1.174, 9.422], [8.379, 9.39, 5.76], [6.751, 0.693, 18.388], [7.14, 9.61, 6.817], [4.124, 10.233, 6.566], [3.674, 7.267, 7.338], [1.679, 3.857, 16.419], [10.28, 2.947, 6.166], [0.039, 6.76, 10.79], [7.377, 0.451, 15.06], [9.2, 8.307, 13.016], [7.83, 2.237, 10.7], [0.484, 10.015, 15.742], [0.056, 8.493, 7.222], [9.87, 8.713, 5.77], [5.456, 0.438, 11.557], [7.725, 7.731, 12.47], [3.364, 6.592, 18.011], [6.571, 1.044, 10.614], [4.325, 3.878, 12.216], [9.281, 7.765, 14.546], [9.252, 5.818, 6.219], [8.962, 2.128, 6.704], [5.394, 7.029, 11.285], [5.692, 3.103, 12.68], [9.746, 4.379, 5.575], [3.961, 7.389, 8.933], [6.796, 8.162, 7.48], [7.65, 5.815, 6.624], [4.055, 0.388, 8.06], [0.745, 3.134, 7.482], [10.302, 7.924, 11.908], [5.119, 6.278, 22.367], [0.105, 4.134, 18.618], [4.357, 1.708, 16.12], [8.708, 4.986, 18.658], [5.118, 2.394, 23.84], [6.905, 7.574, 19.787], [3.369, 3.69, 23.47], [4.692, -0.105, 18.581], [1.619, 2.395, 23.843], [6.87, 8.942, 23.468], [10.369, -0.088, 22.082], [6.869, 2.441, 21.886], [1.721, 7.432, 16.538], [5.122, 7.647, 23.838], [5.119, 10.087, 23.892], [10.106, 1.374, 17.995], [3.367, 2.44, 21.885], [1.441, 5.464, 17.641], [3.369, 8.941, 23.468], [3.063, 9.506, 19.306], [6.867, 3.691, 23.47], [10.291, 2.422, 19.708], [5.448, 8.61, 18.988], [3.044, 2.439, 14.86], [3.369, -0.087, 22.078], [7.991, 1.296, 13.797], [8.617, 6.277, 22.368], [10.372, 7.691, 21.882], [4.301, 10.164, 16.55], [8.684, 1.124, 20.148], [10.369, 8.938, 23.469], [1.626, 1.724, 20.203], [3.37, 5.163, 22.081], [10.16, 6.594, 18.148], [5.031, 1.17, 20.246], [1.619, 6.277, 22.366], [8.55, 3.647, 20.104], [7.873, 5.526, 15.594], [7.046, 6.172, 18.387], [8.62, 7.646, 23.839], [8.619, 10.088, 23.897], [6.908, 2.365, 19.624], [9.41, 4.979, 13.414], [3.414, 5.336, 15.006], [10.37, 2.438, 21.888], [8.68, -0.184, 18.203], [10.232, 7.832, 19.731], [3.416, 2.687, 19.762], [5.456, 7.0, 16.478], [5.12, 1.028, 22.367], [3.37, 7.69, 21.883], [1.619, 4.836, 23.893], [5.119, 4.837, 23.895], [10.314, 8.115, 16.372], [1.619, 1.027, 22.37], [8.62, 2.396, 23.843], [8.392, 8.924, 19.752], [2.821, 4.311, 18.842], [8.615, 4.837, 23.896], [6.868, 5.163, 22.08], [1.574, 6.862, 20.126], [6.873, 7.692, 21.882], [1.619, 7.645, 23.837], [6.872, -0.085, 22.08], [1.62, 10.086, 23.895], [3.435, 7.665, 19.741], [10.368, 3.691, 23.472], [3.716, 1.711, 18.022], [5.093, 6.466, 20.268], [8.722, 6.397, 20.265], [8.621, 1.028, 22.371], [10.367, 5.163, 22.082], [8.534, 0.583, 16.209], [6.858, 9.481, 14.833], [10.504, 1.838, 13.329], [7.048, 3.525, 15.764], [10.499, 9.177, 18.306], [3.72, 7.845, 15.765], [9.114, 3.433, 11.202], [0.073, 1.515, 15.77], [7.375, 3.569, 17.893], [6.361, 3.852, 13.899], [6.259, 1.534, 15.553], [7.174, 7.601, 15.529], [5.081, 5.142, 18.056], [2.729, 7.718, 13.751], [5.269, 1.53, 12.782], [10.489, 5.802, 15.87], [5.295, 3.643, 19.678], [0.414, 3.652, 12.183], [2.891, 6.001, 12.838], [8.149, 5.008, 11.843], [1.598, 4.278, 13.722], [5.082, 3.595, 16.518]]}, "run_times": ["melt and quench of 2 cells with the learned potential PET-MAD, 64 runs (166 atoms): 2,159 to 4,455 s each on 4 vCPUs (AMD EPYC, Intel Xeon).", "r²SCAN relaxation, 127 runs (166 atoms): 387 to 5,953 s each on 16 vCPUs (AMD EPYC, Intel Xeon).", "HSE06 single point, 4 runs (166 atoms): 468 to 1,099 s each on 16 vCPUs (AMD EPYC, Intel Xeon)."]}